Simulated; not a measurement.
{"series": "A free film of a compound in the phase tetragonal (P4₂/nmc) with (100) faces, 12 layers of cations thick, at its crystal's own lattice, bare", "what_changes": "the compound", "about": "These values are gathered from the members' own records, and the series may have further members that aren't given here. A pair of members is compared in the methods that have both. The methods disagree on it if two put it in opposite orders, each by more than any stated margin, and it's otherwise too close to tell if one is within that margin. Signs are counted likewise. A percentage is null where the mean size is within the margin. Agreement between methods doesn't show that they're right.", "quantities": [{"quantity": "the mean surface energy of its two faces, in J/m²", "methods_and_checks": ["Single points, in VASP unless another code is named, on r²SCAN+rVV10 structures that the learned potential PET-MAD searched, at 0 K with static nuclei. One-shot HSE06 is HSE06's energy and levels on r²SCAN+rVV10's orbitals, without self-consistency. r²SCAN+rVV10's bare surface energies, as means over Wulff shapes, against 17 measured on oxides, nearly all by calorimetry on powders: 28% off on average (our mark is 25%), and 7 are too large in size; the changes between them are 79% off (mark 50%), and 37 of 49 go the right way. This missed our marks. The measurements disagree too: monoclinic ZrO2 has 3.45 J/m² by its heat of solution (Radha et al., 2009), and 1.93 by that of adsorbing water (Drazin and Castro, 2015). r²SCAN+rVV10's shifts of the outer atoms, against 18 from diffraction on TiO2, Al2O3, MgO and ZnO: 64% off on average (our mark is 40%), and 12 are too large in size; 16 of 18 have the right sign. This missed our marks. A search with twice the effort, from another seed, found a lower form, by over 0.02 J/m², in 0 of 40 bare films that keep their phase. The largest gain was 0.00 J/m², or 0% of their mean surface energy. The records give the forms so found, but a film with no such start may have missed as much."], "members": [{"member": "HfO2", "note": "A film that we count as having left this phase is 0.15 J/m² lower in r²SCAN+rVV10. Any faces with which it leaves its phase are passed over, so its faces needn't be those that it has at other thicknesses.", "r²SCAN+rVV10": 1.856, "r²SCAN": 1.575, "PBEsol": 1.463, "LDA": 1.736, "one-shot HSE06": 1.429}, {"member": "ZrO2", "r²SCAN+rVV10": 1.643, "r²SCAN": 1.375, "PBEsol": 1.263, "LDA": 1.532, "one-shot HSE06": 1.236}, {"member": "Hf0.5Zr0.5O2", "r²SCAN+rVV10": 1.668, "r²SCAN": 1.384, "PBEsol": 1.278, "LDA": 1.55, "one-shot HSE06": 1.236}], "agreement": {"margin": 0.02, "all methods": {"on_each_member's_sign": {"agree": 3, "disagree": 0}, "on_each_pair's_order": {"agree": 2, "disagree": 0, "too_close_to_tell": 1}}, "r²SCAN against r²SCAN+rVV10": {"on_each_member's_sign": {"agree": 3, "disagree": 0}, "on_each_pair's_order": {"agree": 2, "disagree": 0, "too_close_to_tell": 1}, "mean_difference": -0.278, "mean_absolute_difference_as_percent_of_the_mean_size": 16.1, "mean_absolute_difference_in_changes_between_members_as_percent_of_their_mean_size": 7.5}, "PBEsol against r²SCAN+rVV10": {"on_each_member's_sign": {"agree": 3, "disagree": 0}, "on_each_pair's_order": {"agree": 2, "disagree": 0, "too_close_to_tell": 1}, "mean_difference": -0.388, "mean_absolute_difference_as_percent_of_the_mean_size": 22.5, "mean_absolute_difference_in_changes_between_members_as_percent_of_their_mean_size": 6.1}, "LDA against r²SCAN+rVV10": {"on_each_member's_sign": {"agree": 3, "disagree": 0}, "on_each_pair's_order": {"agree": 2, "disagree": 0, "too_close_to_tell": 1}, "mean_difference": -0.116, "mean_absolute_difference_as_percent_of_the_mean_size": 6.8, "mean_absolute_difference_in_changes_between_members_as_percent_of_their_mean_size": 4.2}, "one-shot HSE06 against r²SCAN+rVV10": {"on_each_member's_sign": {"agree": 3, "disagree": 0}, "on_each_pair's_order": {"agree": 2, "disagree": 0, "too_close_to_tell": 1}, "mean_difference": -0.422, "mean_absolute_difference_as_percent_of_the_mean_size": 24.5, "mean_absolute_difference_in_changes_between_members_as_percent_of_their_mean_size": 11.7}}}, {"quantity": "the film's energy over the compound's usual crystal, in meV per cation", "methods_and_checks": ["Single points, in VASP unless another code is named, on r²SCAN+rVV10 structures that the learned potential PET-MAD searched, at 0 K with static nuclei. One-shot HSE06 is HSE06's energy and levels on r²SCAN+rVV10's orbitals, without self-consistency. r²SCAN+rVV10's bare surface energies, as means over Wulff shapes, against 17 measured on oxides, nearly all by calorimetry on powders: 28% off on average (our mark is 25%), and 7 are too large in size; the changes between them are 79% off (mark 50%), and 37 of 49 go the right way. This missed our marks. The measurements disagree too: monoclinic ZrO2 has 3.45 J/m² by its heat of solution (Radha et al., 2009), and 1.93 by that of adsorbing water (Drazin and Castro, 2015). r²SCAN+rVV10's shifts of the outer atoms, against 18 from diffraction on TiO2, Al2O3, MgO and ZnO: 64% off on average (our mark is 40%), and 12 are too large in size; 16 of 18 have the right sign. This missed our marks. A search with twice the effort, from another seed, found a lower form, by over 0.02 J/m², in 0 of 40 bare films that keep their phase. The largest gain was 0.00 J/m², or 0% of their mean surface energy. The records give the forms so found, but a film with no such start may have missed as much."], "members": [{"member": "HfO2", "note": "A film that we count as having left this phase is 0.15 J/m² lower in r²SCAN+rVV10. Any faces with which it leaves its phase are passed over, so its faces needn't be those that it has at other thicknesses.", "r²SCAN+rVV10": 482.8, "r²SCAN": 448.7, "PBEsol": 414.6, "LDA": 446.5, "one-shot HSE06": 428.8}, {"member": "ZrO2", "r²SCAN+rVV10": 380.6, "r²SCAN": 347.4, "PBEsol": 324.5, "LDA": 352.8, "one-shot HSE06": 337.2}, {"member": "Hf0.5Zr0.5O2", "r²SCAN+rVV10": 416.4, "r²SCAN": 380.7, "PBEsol": 353.1, "LDA": 383.6, "one-shot HSE06": 364.1}], "agreement": {"margin": 3.0, "all methods": {"on_each_member's_sign": {"agree": 3, "disagree": 0}, "on_each_pair's_order": {"agree": 3, "disagree": 0}}, "r²SCAN against r²SCAN+rVV10": {"on_each_member's_sign": {"agree": 3, "disagree": 0}, "on_each_pair's_order": {"agree": 3, "disagree": 0}, "mean_difference": -34.3, "mean_absolute_difference_as_percent_of_the_mean_size": 8.0, "mean_absolute_difference_in_changes_between_members_as_percent_of_their_mean_size": 2.4}, "PBEsol against r²SCAN+rVV10": {"on_each_member's_sign": {"agree": 3, "disagree": 0}, "on_each_pair's_order": {"agree": 3, "disagree": 0}, "mean_difference": -62.5, "mean_absolute_difference_as_percent_of_the_mean_size": 14.7, "mean_absolute_difference_in_changes_between_members_as_percent_of_their_mean_size": 11.8}, "LDA against r²SCAN+rVV10": {"on_each_member's_sign": {"agree": 3, "disagree": 0}, "on_each_pair's_order": {"agree": 3, "disagree": 0}, "mean_difference": -32.3, "mean_absolute_difference_as_percent_of_the_mean_size": 7.6, "mean_absolute_difference_in_changes_between_members_as_percent_of_their_mean_size": 8.3}, "one-shot HSE06 against r²SCAN+rVV10": {"on_each_member's_sign": {"agree": 3, "disagree": 0}, "on_each_pair's_order": {"agree": 3, "disagree": 0}, "mean_difference": -49.9, "mean_absolute_difference_as_percent_of_the_mean_size": 11.7, "mean_absolute_difference_in_changes_between_members_as_percent_of_their_mean_size": 10.4}}}, {"quantity": "the film's gap, in eV", "methods_and_checks": ["Single points, in VASP unless another code is named, on r²SCAN+rVV10 structures that the learned potential PET-MAD searched, at 0 K with static nuclei. One-shot HSE06 is HSE06's energy and levels on r²SCAN+rVV10's orbitals, without self-consistency. The crystals' ionisation energies in HSE06, one-shot or self-consistent, against 9 from photoemission on oxides and GaN: 7% off on average (our mark is 10%), and 3 are too large in size; the changes between them are 71% off (mark 50%), and 24 of 27 go the right way. This missed our marks. A search with twice the effort, from another seed, found a lower form, by over 0.02 J/m², in 0 of 40 bare films that keep their phase. The largest gain was 0.00 J/m², or 0% of their mean surface energy. The records give the forms so found, but a film with no such start may have missed as much. One-shot gaps are wider than self-consistent ones by 10% in TiO2, 32% in CeO2, and within 5% of them in our other compounds that had both."], "members": [{"member": "HfO2", "note": "A film that we count as having left this phase is 0.15 J/m² lower in r²SCAN+rVV10. Any faces with which it leaves its phase are passed over, so its faces needn't be those that it has at other thicknesses.", "r²SCAN+rVV10": 3.54, "one-shot HSE06": 4.69}, {"member": "ZrO2", "r²SCAN+rVV10": 3.97, "one-shot HSE06": 5.15}, {"member": "Hf0.5Zr0.5O2", "r²SCAN+rVV10": 3.98, "one-shot HSE06": 5.17}], "agreement": {"margin": 0.05, "one-shot HSE06 against r²SCAN+rVV10": {"on_each_member's_sign": {"agree": 3, "disagree": 0}, "on_each_pair's_order": {"agree": 2, "disagree": 0, "too_close_to_tell": 1}, "mean_difference": 1.17, "mean_absolute_difference_as_percent_of_the_mean_size": 30.6, "mean_absolute_difference_in_changes_between_members_as_percent_of_their_mean_size": 9.1}}}, {"quantity": "the crystal's ionisation energy through the film's faces, as their mean, in eV", "methods_and_checks": ["Single points, in VASP unless another code is named, on r²SCAN+rVV10 structures that the learned potential PET-MAD searched, at 0 K with static nuclei. One-shot HSE06 is HSE06's energy and levels on r²SCAN+rVV10's orbitals, without self-consistency. The crystals' ionisation energies in HSE06, one-shot or self-consistent, against 9 from photoemission on oxides and GaN: 7% off on average (our mark is 10%), and 3 are too large in size; the changes between them are 71% off (mark 50%), and 24 of 27 go the right way. This missed our marks. A search with twice the effort, from another seed, found a lower form, by over 0.02 J/m², in 0 of 40 bare films that keep their phase. The largest gain was 0.00 J/m², or 0% of their mean surface energy. The records give the forms so found, but a film with no such start may have missed as much. One-shot gaps are wider than self-consistent ones by 10% in TiO2, 32% in CeO2, and within 5% of them in our other compounds that had both."], "members": [{"member": "HfO2", "note": "A film that we count as having left this phase is 0.15 J/m² lower in r²SCAN+rVV10. Any faces with which it leaves its phase are passed over, so its faces needn't be those that it has at other thicknesses.", "r²SCAN+rVV10": 6.69, "one-shot HSE06": 7.39}, {"member": "ZrO2", "r²SCAN+rVV10": 6.21, "one-shot HSE06": 6.93}, {"member": "Hf0.5Zr0.5O2", "r²SCAN+rVV10": 6.24, "one-shot HSE06": 6.94}], "agreement": {"margin": 0.05, "one-shot HSE06 against r²SCAN+rVV10": {"on_each_member's_sign": {"agree": 3, "disagree": 0}, "on_each_pair's_order": {"agree": 2, "disagree": 0, "too_close_to_tell": 1}, "mean_difference": 0.707, "mean_absolute_difference_as_percent_of_the_mean_size": 11.1, "mean_absolute_difference_in_changes_between_members_as_percent_of_their_mean_size": 4.2}}}, {"quantity": "the mean surface stress, in N/m", "methods_and_checks": ["Single points, in VASP unless another code is named, on r²SCAN+rVV10 structures that the learned potential PET-MAD searched, at 0 K with static nuclei. One-shot HSE06 is HSE06's energy and levels on r²SCAN+rVV10's orbitals, without self-consistency. It hasn't been checked against measurements. A search with twice the effort, from another seed, found a lower form, by over 0.02 J/m², in 0 of 40 bare films that keep their phase. The largest gain was 0.00 J/m², or 0% of their mean surface energy. The records give the forms so found, but a film with no such start may have missed as much."], "members": [{"member": "HfO2", "note": "A film that we count as having left this phase is 0.15 J/m² lower in r²SCAN+rVV10. Any faces with which it leaves its phase are passed over, so its faces needn't be those that it has at other thicknesses.", "r²SCAN+rVV10": 3.71}, {"member": "ZrO2", "r²SCAN+rVV10": 1.63}, {"member": "Hf0.5Zr0.5O2", "r²SCAN+rVV10": 1.72}]}]}